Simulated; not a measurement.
{"formula": "CsAuSe2S", "space_group": "C2/c", "property": "relaxed structure and formation energy", "method": {"name": "r²SCAN+rVV10", "program": "dft"}, "notes": ["A learned potential took the relaxation's first steps, and DFT finished it. No distortion of lower symmetry was looked for, except any that an order of spins or orbitals brings, so the crystal may be unstable against one.", "The values with spin–orbit coupling rest on a further run, with no atom moved. All the others leave it out.", "The hull is built from a list of measured and predicted phases of these elements, in the same method. Most of those were relaxed by a learned potential and then loosely by DFT, which in a few left the potential's cell as it was.", "In our tests the cohesive energies of 22 transition metals missed by 0.4 eV per atom on average, and a compound carries its elements' errors in proportion.", "The formation energy is relative to bcc Cs, fcc Au, trigonal Se and orthorhombic S₈.", "Our list of phases has no other structure of this formula, so none was compared.", "The gap in r²SCAN+rVV10 is typically 20 to 30% too narrow, by our tests."], "values": {"formation_energy_eV_per_atom": -0.546, "energy_above_hull_meV_per_atom": 30, "cohesive_energy_eV_per_atom": 3.16, "band_gap_eV": 1.52, "gap_is_direct": false, "least_direct_gap_eV": 1.74, "density_g_per_cm3": 5.73, "volume_Å3_per_atom": 30.13, "magnetic_order": "none", "formation_energy_with_spin_orbit_eV_per_atom": -0.539, "band_gap_with_spin_orbit_eV": 1.5, "least_direct_gap_with_spin_orbit_eV": 1.67, "dimensions_of_bonding": 3, "is_polar": false, "nearest_neighbours_Å": {"Se–S": 2.26, "Au–Se": 2.42, "Cs–Se": 3.54}, "neighbours": {"Cs": "4 Se (2 at 3.54 and 2 at 3.79 Å), 1 Au at 3.68 Å and 4 S (2 at 3.80 and 2 at 3.82 Å) [4 more Se at 4.24 to 4.35 Å]", "Au": "4 Se (2 at 2.42 and 2 at 3.10 Å, the nearest two 171° apart) [AuSe₄, with angles of 79, 89, 108 and 171°]", "Se": "1 S at 2.26 Å, 2 Au at 2.42 and 3.10 Å and 2 Cs at 3.54 and 3.79 Å", "S": "2 Se at 2.26 Å (105° apart) and 4 Cs (2 at 3.80 and 2 at 3.82 Å)"}, "lowest_mixture_of_other_formulas": [{"formula": "CsAuSe2", "space_group": "P4/mbm", "share_of_atoms": 0.533, "formation_energy_eV_per_atom": -0.714, "structure_is_by_analogy": true}, {"formula": "CsS3", "space_group": "P-1", "share_of_atoms": 0.267, "formation_energy_eV_per_atom": -0.687, "structure_is_from": "the Materials Project"}, {"formula": "AuSe", "space_group": "C2/m", "share_of_atoms": 0.133, "formation_energy_eV_per_atom": -0.088, "structure_is_from": "the Materials Project"}, {"formula": "Se", "share_of_atoms": 0.067}], "energy_above_that_mixture_meV_per_atom": 30}, "structure": {"cell": {"a": 6.369, "b": 13.63, "c": 7.556, "beta": 113.27}, "sites": [["Cs", "4e", 0, 0.1563, 0.25], ["Au", "4e", 0, 0.4265, 0.25], ["Se", "8f", 0.2219, 0.412, 0.0553], ["S", "4e", 0, 0.8114, 0.25]], "relaxed_in": "r²SCAN+rVV10", "before_relaxation": {"source": "a calculated one, made by putting other elements into a structure from the Materials Project or the Crystallography Open Database and relaxing it with the learned potential PET-OMat", "space_group": "C2/c", "cell": {"a": 6.718, "b": 14.122, "c": 7.755, "beta": 110.03}, "sites": [["Cs", "4e", 0, 0.1548, 0.25], ["Au", "4e", 0, 0.4235, 0.25], ["Se", "8f", 0.2344, 0.4168, 0.0704], ["S", "4e", 0, 0.8234, 0.25]]}}, "notes_on_the_results": {"notes": ["No moments survive from a start with parallel spins.", "The band gap is indirect, from a point near k = (0.4, 1, −0.36) to the zone-boundary point k = (0, 1, 0). The least direct gap lies at a point near k = (0.43, 0.92, −0.34). Here k is in the reciprocal axes of the conventional cell."], "on_the_method": {"known_error": "On compounds with a large volume per atom in our tests, it missed measured formation enthalpies by 0.06 eV per atom and volumes by 1.7% on average. Its competing phases and elements may have used any of our builds. Put on one zero, their energies agreed within 0.13 meV per atom in nine of ten, but about one magnetic run in fifty ended in another state."}}, "run_times": {"relaxation_and_ground_state": ["The learned potential PET-MAD, first guess at the structure, which DFT may not use (10 atoms): 12 s on 4 vCPUs (AMD EPYC).", "r²SCAN+rVV10 single point, 2 runs (10 atoms): 11 s (3×3×3 k-mesh) and 27 s (36 k-points, spin-polarised) on 4 vCPUs (Intel Xeon).", "r²SCAN+rVV10 single point (10 atoms, 180 k-points): 10 s on 16 vCPUs (Intel Xeon).", "r²SCAN+rVV10 relaxation (10 atoms, 36 k-points, 8 steps): 14 s on 16 vCPUs (Intel Xeon).", "r²SCAN+rVV10 single point with band energies (10 atoms, 36 k-points, bands at 98 k-points): 14 s on 16 vCPUs (Intel Xeon).", "r²SCAN+rVV10 single point with band energies, 4 runs (10 atoms, 36 k-points): from 17 s (bands at 11 k-points) to 39 s (bands at 30 k-points) on 4 vCPUs (Intel Xeon), summing to 1.7 min.", "r²SCAN+rVV10+SOC single point with band energies (10 atoms, 3×3×3 k-mesh, bands at 12 k-points): 6 s on 16 vCPUs (AMD EPYC).", "Together these used 22 vCPU-minutes."]}}